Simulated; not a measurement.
{"formula": "Cd8Te7Se", "space_group": "F-43m", "property": "vacancy", "of": {"defect": "Cd vacancy", "site": ["Cd", "16e", 0.1254, 0.1254, 0.1254], "charge": 0}, "method": {"name": "r²SCAN+rVV10 supercell, relaxed in a fixed cell", "program": "dft", "known_error": "In 25 pure metals the vacancy's energy was 0.3 eV from the measured one on average and up to 1.1 eV off, and five vacancies other than O's in compounds with a gap were 0.2 to 1.1 eV too low; no alloy or metallic compound was checked, and of magnetic compounds only two oxides, whose O vacancies were 0.3 and 0.9 eV too high."}, "notes": ["It is in a supercell of 64 atoms that repeats every 12.9 Å.", "In the compound the chemical potential of Cd is at most its element's, and wherever it is lower, the vacancy costs less by as much.", "A hybrid might put the form with bonded anions lowest, since a functional without exact exchange favours holes that are spread out. HSE with 34.5% exact exchange and spin–orbit coupling puts the Te–Te pair of CdTe's Cd vacancy 0.52 eV under the tetrahedral form (Kavanagh et al., arXiv:2103.00984).", "This functional tends to spread holes that may really be localised, with a distortion and a deep level, and no starting structure was made to localise a single one.", "Only the neutral defect was calculated, though in a crystal with a gap a charged one may cost less.", "An element's sites are numbered in the order in which the structure lists them.", "The values leave out spin–orbit coupling.", "The remaining notes are on the crystal's structure and ground state.", "Without spin–orbit coupling, a narrow gap in r²SCAN+rVV10 of a compound of Sb, Te, Hg or Tl can be too wide as well as too narrow.", "With spin–orbit coupling a gap in r²SCAN+rVV10 is usually too narrow, so it needn't be nearer the real one than the gap without."], "caution": "The crystal's structure or ground state is in some doubt; see the notes after the results.", "values": {"formation_energy_with_its_atom_put_in_its_element_eV": 2.77, "the_same_with_no_atom_moved_eV": 3.24, "element_as": "hcp Cd (space group P6_3/mmc)", "change_of_net_moment_muB": 0.0}, "structure": {"cell": {"a": 12.931}, "sites": [["Cd", "16e", 0.1254, 0.1254, 0.1254], ["Cd", "16e", 0.6201, 0.6201, 0.6201], ["Te", "4a", 0, 0, 0], ["Te", "24g", 0.5011, 0.25, 0.25], ["Se", "4b", 0.5, 0.5, 0.5]], "relaxed_in": "r²SCAN+rVV10", "starting_structure": "an ordered model of a disordered alloy, made by putting other elements into a structure from the Materials Project or the Crystallography Open Database and relaxing it with the learned potential PET-OMat"}, "ground_state": {"method": "r²SCAN+rVV10", "program": "dft", "energy_above_hull_meV_per_atom": 7, "magnetic_order": "none"}, "notes_on_the_results": {"notes": ["Of the sites that DFT relaxed, the cheapest is Cd1. The energy with no atom moved is rough, since it adds the gain by relaxing as found on the relaxation's coarser k-points.", "Relaxing moves the nearest atoms: 4 Te by 0.33 Å inwards.", "The crystal's gap in r²SCAN+rVV10 is 0.98 eV, and the vacancy leaves 2.0 holes in the valence band or near it. Electrons or holes crowd the band of so small a cell, and an estimate of that, 0.06 eV, has been taken off the energy.", "The final run's finer k-points raised the vacancy's energy by 0.08 eV, which is included. A learned potential (PET-OMat) gave DFT its first guesses, and found no other low minimum by pushing the atoms around this vacancy. From the undistorted crystal, DFT reached the same energy. Four further starting structures for DFT had a new bond between two of the vacancy's anions. Those gave no clearly lower form. Also relaxed: Cd2 from its first guess, 0.06 eV higher (its largest move is Te's 0.29 Å); Cd1 from a starting structure with bonded anions, 0.08 eV higher (its largest move is Te's 0.89 Å and its shortest new contact is Te–Te at 2.81 Å); Cd1 from a starting structure with bonded anions, 0.25 eV higher (its largest move is Te's 0.94 Å and its shortest new contact is Te–Te at 2.83 Å); Cd2 from a starting structure with bonded anions, 0.36 eV higher; Cd2 from a starting structure with bonded anions, 0.54 eV higher.", "The remaining notes are on the crystal's structure and ground state.", "The ground state's band edges weren't searched for again with spin–orbit coupling, so its gap with that may be too wide."]}, "run_times": {"this_property": ["The learned potential PET-OMat, relaxations of a supercell with a vacancy (63 atoms, 2 defect positions): 35 s on 16 vCPUs (Intel Xeon).", "r²SCAN+rVV10 relaxation in a fixed cell, 8 runs (4 k-points): from 37 s (64 atoms, 4 steps) to 77 s (63 atoms, 6 steps) on 16 vCPUs (AMD EPYC), summing to 7.4 min.", "r²SCAN+rVV10 single point, 19 runs (63 atoms): from 29 s (4 k-points) to 2.7 min (3×3×3 k-mesh) on 16 vCPUs (AMD EPYC), summing to 21 min.", "r²SCAN+rVV10 single point, 2 runs (16 atoms): 11 s (16 k-points) and 25 s (108 k-points) on 4 vCPUs (AMD EPYC).", "Together these used 7.8 vCPU-hours.", "Its runs, timed or not, include those on the perfect crystal, but not any shared ones behind its element's energy."]}}